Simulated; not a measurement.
{"formula": "MgAu3In", "space_group": "P2_1/m", "property": "relaxed structure and formation energy", "method": {"name": "r²SCAN", "program": "dft", "known_error": "On alloys and other crystals with few anions or none in our tests, it missed measured formation enthalpies by 0.05 eV per atom and volumes by 1.5% on average. Its competing phases and elements may have used any of our builds. Put on one zero, their energies agreed within 0.13 meV per atom in nine of ten, but about one magnetic run in fifty ended in another state."}, "notes": ["The values with spin–orbit coupling rest on a further run, with no atom moved. All the others leave it out.", "The hull is built from a list of measured and predicted phases of these elements, in the same method. Most of those were relaxed by a learned potential and then loosely by DFT, which in a few left the potential's cell as it was.", "In our tests the cohesive energies of 22 transition metals missed by 0.4 eV per atom on average, and a compound carries its elements' errors in proportion.", "The states at the Fermi level are averaged over about 0.1 eV.", "A label such as Au1 counts that element's sites, in the structure's order.", "The formation energy is relative to hcp Mg, fcc Au and tetragonal In.", "Our list of phases has no other structure of this formula, so none was compared."], "values": {"formation_energy_eV_per_atom": -0.337, "energy_above_hull_meV_per_atom": 63, "cohesive_energy_eV_per_atom": 3.21, "band_gap_eV": 0.0, "states_at_fermi_level_per_eV_per_atom": 0.3, "unenhanced_sommerfeld_coefficient_mJ_per_K2_per_mol_of_atoms": 0.72, "density_g_per_cm3": 11.95, "volume_Å3_per_atom": 20.29, "magnetic_order": "none", "formation_energy_with_spin_orbit_eV_per_atom": -0.343, "band_gap_with_spin_orbit_eV": 0.0, "states_at_fermi_level_with_spin_orbit_per_eV_per_atom": 0.3, "dimensions_of_bonding": 3, "is_polar": false, "nearest_neighbours_Å": {"Au–In": 2.73, "Mg–Au": 2.74}, "neighbours": {"Mg": "9 Au at 2.74 to 2.98 Å and 2 In at 3.34 Å", "Au1": "2 In at 2.77 and 2.90 Å, 3 Mg (2 at 2.83 and 1 at 2.91 Å) and 6 Au at 2.87 to 3.29 Å", "Au2": "4 Mg (1 at 2.74, 2 at 2.83 and 1 at 2.85 Å), 7 Au at 2.86 to 3.29 Å and 1 In at 2.99 Å", "Au3": "3 In (1 at 2.73 and 2 at 2.81 Å), 2 Mg at 2.85 and 2.98 Å and 3 Au at 2.88 Å", "In": "6 Au at 2.73 to 2.99 Å, 2 In at 3.26 Å and 2 Mg at 3.34 Å"}, "shortest_distances_of_other_pairs_Å": {"Mg–Mg": 3.59}, "lowest_mixture_of_other_formulas": [{"formula": "MgAu3", "space_group": "Cmcm", "share_of_atoms": 0.533, "formation_energy_eV_per_atom": -0.408, "structure_is_from": "the Materials Project"}, {"formula": "AuIn2", "space_group": "Fm-3m", "share_of_atoms": 0.3, "formation_energy_eV_per_atom": -0.312, "structure_is_from": "the Materials Project"}, {"formula": "Mg2Au3", "space_group": "I4/mmm", "share_of_atoms": 0.167, "formation_energy_eV_per_atom": -0.533, "structure_is_from": "Alexandria"}], "energy_above_that_mixture_meV_per_atom": 63}, "structure": {"cell": {"a": 4.931, "b": 4.867, "c": 8.513, "beta": 96.87}, "sites": [["Mg", "2e", 0.162, 0.25, 0.1356], ["Au", "2e", 0.0892, 0.25, 0.7917], ["Au", "2e", 0.6432, 0.25, 0.9797], ["Au", "2e", 0.6855, 0.25, 0.3195], ["In", "2e", 0.5705, 0.25, 0.6259]], "relaxed_in": "r²SCAN", "before_relaxation": {"source": "a calculated one from the Alexandria database", "space_group": "P2_1/m", "cell": {"a": 4.845, "b": 4.86, "c": 8.972, "beta": 96.4}, "sites": [["Mg", "2e", 0.1751, 0.25, 0.1411], ["Au", "2e", 0.1031, 0.25, 0.8017], ["Au", "2e", 0.6547, 0.25, 0.9904], ["Au", "2e", 0.6937, 0.25, 0.325], ["In", "2e", 0.5891, 0.25, 0.6255]]}}, "notes_on_the_results": {"notes": ["DFT reaches this structure both by itself and after a learned potential has taken the relaxation's first steps. No distortion of lower symmetry was looked for, except any that an order of spins or orbitals brings, so the crystal may be unstable against one.", "No lower state came from starting with parallel spins."]}, "run_times": {"relaxation_and_ground_state": ["The learned potential PET-MAD, first guess at the structure, which DFT may not use (10 atoms): 13 s on 4 vCPUs (AMD EPYC).", "r²SCAN single point, 3 runs (10 atoms): from 17 s (48 k-points, spin-polarised) to 17 s (150 k-points, light settings) on 4 vCPUs (Intel Xeon), summing to 51 s.", "r²SCAN single point, 3 runs (10 atoms): from 10 s (150 k-points, spin-polarised, light settings) to 16 s (420 k-points) on 16 vCPUs (Intel Xeon), summing to 38 s.", "r²SCAN relaxation, 5 runs (10 atoms): from 7 s (72 k-points, 2 steps) to 62 s (420 k-points, 7 steps) on 16 vCPUs (Intel Xeon), summing to 2.6 min.", "r²SCAN single point with band energies (10 atoms, 224 k-points, bands at 333 k-points): 13 s on 16 vCPUs (AMD EPYC).", "r²SCAN single point with density of states (10 atoms, 96 k-points, 768-point k-mesh for the density of states): 15 s on 16 vCPUs (Intel Xeon).", "r²SCAN+SOC single point with density of states (10 atoms, 96 k-points, 768-point k-mesh for the density of states): 47 s on 16 vCPUs (Intel Xeon).", "Together these used 75 vCPU-minutes."]}}